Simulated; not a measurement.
{"formula": "ErRhSn", "space_group": "P-62m", "property": "phonon spectrum", "method": {"name": "harmonic phonons by finite displacements in r²SCAN", "program": "Our DFT code for the forces and phonopy 4.13 for the interpolation, with our own scripts for the force constants and sums", "known_error": "In our tests on crystals that r²SCAN makes metals without moments, the entropy at 298 K was typically 2% from the measured one and at worst 13% too low (13 crystals), the highest optical frequency at Γ, without any longitudinal shift, typically 4% and at worst 14% (14), and the zone's boundary wasn't tested."}, "notes": ["The force constants are from frozen waves at 6 distinct wavevectors, on a superlattice that is at least 14 Å across.", "The electrons are smeared by 0.15 eV, which weakens any anomaly that comes from the Fermi surface.", "The sums over the modes are given whether or not the crystal survives to each temperature, and leave out anharmonicity, thermal expansion and the electrons' part.", "The sums also lack the part of the 4f electrons that are held in the core.", "The k-points can move a metal's low modes far: in our tests a denser mesh raised one by half in one metal, and made a large imaginary one real in another.", "An instability that the Fermi surface causes between the calculated wavevectors could be missed, as could a weak one to a uniform strain.", "The Debye temperature is that of a Debye spectrum with the same mean frequency, and can lie far from the usual one, which rests on the sound waves.", "The dispersion's lines are in the reciprocal axes of the conventional cell, and run from Γ up to the wave that doubles the primitive cell. A point with * is interpolated, which is least sure for the lowest branches, and can make a real mode imaginary.", "Our tests of these vibrations against measurement had no crystal with a partly filled 4f shell in the core.", "The values leave out spin–orbit coupling.", "The remaining notes are on the crystal's structure and ground state.", "Er is calculated as trivalent, with its 4f electrons held in the core, so their moment and levels are left out. Its PAW file is pslibrary's, regenerated with an added f projector that was set by agreement with VASP.", "The ground state's values with spin–orbit coupling are our DFT code's without it, plus the changes that VASP finds in r²SCAN, since our DFT code can't add it with our PAW files that hold 4f electrons in the core."], "caution": "The crystal's structure or ground state is in some doubt; see the notes after the results.", "values": {"has_imaginary_modes": false, "highest_frequency_cm-1": 200, "optical_frequencies_at_gamma_cm-1": [82, 84, 84, 85, 91, 91, 103, 103, 117, 118, 124, 124, 124, 131, 131, 136, 136, 157, 157, 163, 174, 174, 175, 186], "frequencies_at_zone_boundary_cm-1": {"L": [36, 55, 56, 73, 80, 87, 90, 94, 96, 97, 99, 106, 107, 111, 119, 120, 123, 129, 145, 148, 149, 158, 159, 163, 173, 178, 200], "M": [50, 51, 58, 64, 70, 88, 88, 89, 99, 100, 107, 111, 117, 117, 122, 123, 126, 136, 136, 139, 146, 151, 152, 170, 176, 178, 185], "A": [52, 62, 62, 68, 87, 87, 92, 92, 97, 99, 108, 108, 112, 120, 121, 121, 122, 122, 134, 148, 148, 148, 165, 165, 178, 178, 200]}, "dispersion_cm-1": {"(ζ, 0, 0)": {"ζ = 0": [0, 0, 0, 82, 84, 84, 85, 91, 91, 103, 103, 117, 118, 124, 124, 124, 131, 131, 136, 136, 157, 157, 163, 174, 174, 175, 186], "ζ = 1/4*": [25, 31, 52, 70, 77, 84, 89, 90, 92, 102, 107, 110, 120, 121, 122, 124, 133, 133, 136, 137, 151, 154, 157, 172, 175, 177, 185], "ζ = 1/2": [50, 51, 58, 64, 70, 88, 88, 89, 99, 100, 107, 111, 117, 117, 122, 123, 126, 136, 136, 139, 146, 151, 152, 170, 176, 178, 185]}, "(ζ, ζ, 0)": {"ζ = 0": [0, 0, 0, 82, 84, 84, 85, 91, 91, 103, 103, 117, 118, 124, 124, 124, 131, 131, 136, 136, 157, 157, 163, 174, 174, 175, 186], "ζ = 1/3*": [58, 58, 58, 67, 70, 70, 93, 93, 100, 105, 107, 107, 110, 123, 123, 126, 128, 128, 138, 138, 148, 148, 149, 170, 177, 177, 185], "ζ = 1/2": [50, 51, 58, 64, 70, 88, 88, 89, 99, 100, 107, 111, 117, 117, 122, 123, 126, 136, 136, 139, 146, 151, 152, 170, 176, 178, 185]}, "(0, 0, ζ)": {"ζ = 0": [0, 0, 0, 82, 84, 84, 85, 91, 91, 103, 103, 117, 118, 124, 124, 124, 131, 131, 136, 136, 157, 157, 163, 174, 174, 175, 186], "ζ = 1/4": [51, 51, 66, 74, 79, 79, 83, 90, 90, 105, 108, 108, 108, 116, 116, 118, 126, 126, 148, 152, 152, 158, 158, 163, 175, 175, 196], "ζ = 1/2": [52, 62, 62, 68, 87, 87, 92, 92, 97, 99, 108, 108, 112, 120, 121, 121, 122, 122, 134, 148, 148, 148, 165, 165, 178, 178, 200]}}, "density_of_states": {"bin_width_cm-1": 20, "percent_of_modes": [0, 3, 6, 10, 16, 20, 14, 16, 12, 4, 0]}, "mean_frequency_cm-1": 117, "mean_frequency_by_element_cm-1": {"Er": 97, "Rh": 122, "Sn": 132}, "debye_temperature_of_the_mean_frequency_K": 224, "widest_gap_cm-1": 7, "branch_groups": [{"branches": 26, "range_cm-1": [0, 178], "kinetic_energy_percent": {"Er": 35, "Sn": 33, "Rh": 33}}, {"branches": 1, "range_cm-1": [185, 200], "kinetic_energy_percent": {"Rh": 49, "Sn": 48}}], "zero_point_energy_meV_per_atom": 21.7, "vibrational_free_energy_meV_per_atom": {"50 K": 21, "100 K": 15, "200 K": -11, "298 K": -48, "600 K": -207, "1000 K": -478}, "vibrational_entropy_J_per_K_mol_atoms": {"50 K": 5.8, "100 K": 16.7, "200 K": 31.8, "298 K": 41.3, "600 K": 58.5, "1000 K": 71.2}, "isochoric_heat_capacity_J_per_K_mol_atoms": {"50 K": 11.1, "100 K": 19.6, "200 K": 23.4, "298 K": 24.2, "600 K": 24.8, "1000 K": 24.9}, "isochoric_specific_heat_at_298_K_J_per_g_K": 0.187, "mean_on_site_force_constant_N_per_m": {"Er": 102, "Rh": 98, "Sn": 134}, "rms_displacement_along_one_axis_at_298_K_Å": {"Er": 0.085, "Rh": 0.089, "Sn": 0.083}, "rms_displacement_along_one_axis_at_0_K_Å": {"Er": 0.034, "Rh": 0.039, "Sn": 0.036}, "rms_displacement_by_axis_at_298_K_Å": {"Er": {"c": 0.081, "perpendicular to c": 0.087}, "Rh": {"c": 0.101, "perpendicular to c": 0.082}, "Sn": {"c": 0.088, "perpendicular to c": 0.081}}}, "structure": {"cell": {"a": 7.556, "c": 3.713}, "sites": [["Er", "3f", 0.4034, 0, 0], ["Rh", "1a", 0, 0, 0], ["Rh", "2d", "1/3", "2/3", 0.5], ["Sn", "3g", 0.7347, 0, 0.5]], "relaxed_in": "r²SCAN", "starting_structure": "a measured one from the Crystallography Open Database"}, "ground_state": {"method": "r²SCAN", "program": "our DFT code", "energy_above_hull_meV_per_atom": 0, "magnetic_order_without_4f_moments": "none"}, "notes_on_the_results": {"notes": ["The zone's boundary is listed only where a wave doubles the cell. The softest mode there has 48% of its kinetic energy on Rh and 43% on Sn. Rh moves furthest.", "The remaining notes are on the crystal's structure and ground state.", "Learned potentials relaxed some other structures of this formula and put them higher, and DFT didn't calculate them, so one may still be lower."]}, "run_times": {"this_property": ["Our DFT code, r²SCAN single point (9 atoms, 768 k-points): 79 s on 4 vCPUs (Intel Xeon).", "Our DFT code, r²SCAN single point, 39 runs: from 36 s (9 atoms, 768 k-points) to 12 min (36 atoms, 192 k-points) on 16 vCPUs, summing to 2.9 h.", "phonopy, phonon spectrum and thermal properties from given force constants (9 atoms): 2 s on 4 vCPUs (AMD EPYC).", "phonopy, phonon density of states from given force constants (9 atoms): 2 s on 4 vCPUs (AMD EPYC).", "phonopy, phonon dispersion from given force constants (9 atoms): 2 s on 4 vCPUs (AMD EPYC).", "Together these used 47 vCPU-hours."]}}